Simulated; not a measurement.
{"formula": "NbCo2B", "space_group": "P2_1/c", "property": "surface energy and work function", "of": {"face": "(0 1 0)", "termination": "2 Co, with NbB at 1.11 Å beneath it as cut"}, "method": {"name": "r²SCAN on a slab", "program": "dft", "known_error": "In our r²SCAN tests on four faces of Fe and Ni, work functions were 0.25 to 1.0 eV too low, and Fe's mean surface energy matched measurement; other magnets' are untested."}, "notes": ["The slab was started in the crystal's magnetic order, and no other was tried at the face.", "The surface stress is rough: in our test on one face of a metal, it went from 0.8 to 1.9 N/m with the mesh and the thickness.", "The moments are sizes, for each element's outermost atoms, however deep those lie. Each is within a sphere whose radius is about 0.4 of its atom's shortest bond, so a change in that bond at the face changes the value by that alone.", "The cut breaks 29.7 Nb–Co (2.60 to 2.65 Å), 22.3 Co–Co (2.34 to 2.64 Å), 14.9 Co–B (2.09 to 2.44 Å) and 3.7 Nb–Nb (3.15 Å) bonds per nm², for the two new faces together.", "The slab is bare and stoichiometric. A learned potential (PET-OMat) chose its cut and starting positions, from which r²SCAN relaxed it. A reconstruction may have been missed, and no other thickness was tried.", "The remaining notes are on the crystal's structure and ground state.", "r²SCAN puts the magnetic metals Cr, Fe and Co too low in energy beside many of their compounds, so one that has been made can seem unstable, most of all where that element is among its competing phases.", "r²SCAN can give a metal moments that are too large, or that the real one lacks, and can choose the wrong order."], "values": {"surface_energy_J_per_m2": 3.2, "work_function_eV": 4.32, "tensile_surface_stress_averaged_over_directions_N_per_m": 3.6, "outer_atoms_move_out_from_slab_middle_A": {"Co": -0.08}, "moment_within_spheres_of_topmost_atoms_μB": {"Co": 1.48}, "their_moment_within_spheres_in_the_crystal_μB": {"Co": {"least": 0.89, "greatest": 1.28}}}, "structure": {"cell": {"a": 4.594, "b": 6.401, "c": 6.249, "beta": 110.29}, "sites": [["Nb", "4e", 0.1176, 0.2332, 0.0288], ["Co", "4e", 0.2845, 0.5565, 0.8466], ["Co", "4e", 0.3052, 0.5556, 0.3008], ["B", "4e", 0.4481, 0.7236, 0.6136]], "relaxed_in": "r²SCAN", "starting_structure": "a calculated one from the Materials Cloud three-dimensional crystals database, as copied in the data set Massive Atomic Diversity", "slab": {"atoms": 64, "thickness_A": 12.8, "surface_cell": {"a": 6.34, "b": 8.95, "gamma": 108.4}}}, "ground_state": {"method": "r²SCAN", "program": "dft", "energy_above_hull_meV_per_atom": 47, "magnetic_order": "antiferromagnetic"}, "notes_on_the_results": {"notes": ["Another cut of this face gives 3.23 J/m²."]}, "run_times": {"this_property": ["The learned potential PET-OMat, first guess at the structure, which DFT may not use (32 atoms): 8 s on 4 vCPUs (Intel Xeon).", "The learned potential PET-OMat, screening and relaxations of candidate slabs, 3 runs (at most 96 atoms): from 59 s (1 face) to 3.2 min (8 faces) on 16 vCPUs (AMD EPYC), summing to 5.2 min.", "r²SCAN relaxation in a fixed cell, 5 runs (spin-polarised, cell with vacuum): from 4.8 min (64 atoms, 25 k-points, 6 steps) to 21 min (96 atoms, 20 k-points, 11 steps) on 16 vCPUs (Intel Xeon), summing to 60 min.", "r²SCAN single point, 8 runs (spin-polarised): from 2.8 min (32 atoms, 588 k-points) to 12 min (64 atoms, 49 k-points, cell with vacuum) on 16 vCPUs, summing to 42 min.", "Together these used 29 vCPU-hours.", "These runs were for 5 cuts of its faces together."]}}